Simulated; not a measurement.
{"formula": "CePdSb2", "space_group": "P4/nmm", "property": "a calculation that gave no result", "of": {"calculation": "magnetocrystalline anisotropy", "settings": {"functional": "r2SCAN", "self-consistent": false}}, "method": {"name": "magnetocrystalline anisotropy, for the crystal as relaxed in r²SCAN", "program": "dft"}, "notes": ["The remaining notes are on the crystal's structure and ground state.", "r²SCAN leaves the 4f electron of trivalent Ce at the Fermi level, which can make an insulator a metal. A partly filled 4f shell has several states in r²SCAN, and a calculation can end in one that is up to 0.1 eV per atom above the lowest.", "r²SCAN can give a metal moments that are too large, or that the real one lacks, and can choose the wrong order."], "structure": {"origin_choice": 2, "cell": {"a": 4.476, "c": 9.96}, "sites": [["Ce", "2c", 0.25, 0.25, 0.2474], ["Pd", "2a", 0.75, 0.25, 0], ["Sb", "2b", 0.75, 0.25, 0.5], ["Sb", "2c", 0.25, 0.25, 0.8483]], "relaxed_in": "r²SCAN", "starting_structure": "a calculated one from the Materials Project"}, "ground_state": {"method": "r²SCAN", "program": "dft", "energy_above_hull_meV_per_atom": 0, "magnetic_order": "antiferromagnetic"}, "notes_on_the_results": {"notes": ["The anisotropy is not settled, since the spins' response to spin–orbit coupling could not be solved."]}, "run_times": {"this_calculation": ["r²SCAN single point with force-theorem magnetic anisotropy, stopped by an error (16 atoms, 108 k-points, spin-polarised): 2.5 min on 16 vCPUs (AMD EPYC)."]}}